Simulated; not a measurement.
{"formula": "Fe2PdPt", "space_group": "Cmmm", "property": "electric field gradients and quadrupole couplings", "method": {"name": "r²SCAN", "program": "our DFT code", "known_error": "These runs use our DFT code's usual PAW data, as the ground state did."}, "notes": ["The gradients are for atoms at rest. Vzz is the tensor's principal value of largest size. A coupling is the size of eQVzz/h, for the isotope's tabulated quadrupole moment Q (Stone, IAEA, INDC(NDS)-0833, 2021).", "Spin–orbit coupling is left out, which can move the gradients at and beside Pt. In our tests it moved some heavy elements' by next to nothing, and Bi's in Bi₂Se₃ by over half.", "We haven't compared a gradient at Pt with measurement, so the known error doesn't cover it.", "The gradients are those of the magnetic state, whose order, uneven filling of the orbitals or slight distortion can give a site a gradient or an asymmetry that the structure's symmetry forbids. Where it makes a site's atoms differ, the largest is given. An NQR line leaves out the hyperfine field of that order, which would split it.", "The remaining notes are on the crystal's structure and ground state.", "r²SCAN can give a metal moments that are too large, or that the real one lacks, and can choose the wrong order."], "caution": "Some of these results are doubtful; see the notes after them.", "structure": {"cell": {"a": 5.457, "b": 7.42, "c": 2.727}, "sites": [["Fe", "4e", 0.25, 0.25, 0], ["Pd", "2c", 0.5, 0, 0.5], ["Pt", "2d", 0, 0, 0.5]], "relaxed_in": "r²SCAN", "starting_structure": "a calculated one from the Alexandria database"}, "values": {"sites": {"Fe": {"Vzz_1e21_V_per_m2": 3.45, "asymmetry": 0.04}, "Pd": {"Vzz_1e21_V_per_m2": 3.53, "asymmetry": 0.95, "isotope": "105Pd", "quadrupole_coupling_size_MHz": 56.4, "highest_NQR_line_MHz": 15.0}, "Pt": {"Vzz_1e21_V_per_m2": -7.08, "asymmetry": 0.82, "Vzz_axis": "along c (towards a neighbouring Pt)"}}}, "ground_state": {"method": "r²SCAN", "program": "our DFT code", "energy_above_hull_meV_per_atom": 0, "magnetic_order": "ferromagnetic"}, "notes_on_the_results": {"notes": ["By Löwdin's projections in our DFT code, Pt's d orbitals hold 9.06 electrons, and dxy + dx²−y² − (dxz + dyz)/2 − dz² is +0.03, with z along the axis of Vzz. These counts move charge from anions to cations, so they compare only between sites with like neighbours, and to about 0.03 electron. A positive imbalance makes Vzz more positive, but uneven p orbitals, which aren't counted, often outweigh it.", "The gradient at Pd and Pt is what is left of large parts that cancel. In our repeats of gradients over 0.3 × 10²¹ V/m² that passed our other checks, our DFT code's and VASP's sizes differed by over a quarter at 3 of 36 sites of Pd.", "At Fe and Pd, a coarser mesh of k-points may change the gradient by up to a quarter, or by 0.04 × 10²¹ V/m² where it is small.", "Where the asymmetry is near 1, Vzz's sign and axis say little."]}, "run_times": {"this_property": ["Our DFT code, r²SCAN single point with electric field gradients (4 atoms, 18,522 k-points, spin-polarised): 97 s on 16 vCPUs (Intel Xeon).", "Our DFT code, r²SCAN single point with electric field gradients on a coarser k-mesh as a check (4 atoms, 6,750 k-points, spin-polarised): 80 s on 16 vCPUs (Intel Xeon).", "Our DFT code, r²SCAN single point (4 atoms, 3,744 k-points, spin-polarised): 44 s on 16 vCPUs (AMD EPYC).", "Together these used 59 vCPU-minutes."]}}